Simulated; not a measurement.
{"formula": "NpAu2Si2", "space_group": "I4/mmm", "property": "surface energy and work function", "of": {"face": "(0 0 1)", "termination": "half a plane of Au, with Si at 1.42 Å beneath it as cut"}, "method": {"name": "r²SCAN on a slab", "program": "dft", "known_error": "In our r²SCAN tests on four faces of Fe and Ni, work functions were 0.25 to 1.0 eV too low, and Fe's mean surface energy matched measurement; other magnets' are untested."}, "notes": ["The slab was started in the crystal's magnetic order, and no other was tried at the face.", "Its f electrons can settle in other orbitals than the crystal's, which isn't checked directly. In our tests that moved a metal's surface energy by about 0.1 J/m², and made an oxide's far too high.", "The surface stress is rough: in our test on one face of a metal, it went from 0.8 to 1.9 N/m with the mesh and the thickness.", "The moments are sizes, for each element's outermost atoms, however deep those lie. Each is within a sphere whose radius is about 0.4 of its atom's shortest bond, so a change in that bond at the face changes the value by that alone.", "The cut leaves half of one plane on each side, and a face that ends in a whole plane can have very different values.", "The cut breaks 21.9 Au–Si (2.55 to 2.58 Å), 21.9 Np–Au (3.33 to 3.36 Å) and 10.9 Au–Au (3.01 Å) bonds per nm², for the two new faces together.", "The slab is bare and stoichiometric. A learned potential (PET-OMat) chose its cut and starting positions, from which r²SCAN relaxed it. A reconstruction may have been missed, and no other thickness was tried.", "The values leave out spin–orbit coupling.", "The remaining notes are on the crystal's structure and ground state.", "A partly filled 5f shell has several states in r²SCAN, and a calculation can end in one that is up to 0.1 eV per atom above the lowest, with another gap and another ranking of the magnetic orders. In our tests, r²SCAN's volumes for metals with moments on uranium, plutonium or americium ran from 6% too small to 15% too large.", "The ground state's moments on neptunium are the spins alone, without the orbital moments that spin–orbit coupling brings. The real moments on neptunium, and their order, may be quite different, and in many such metals they vanish.", "DFT can miss strong correlation in the 5f bands of neptunium, so the real states at the Fermi level may be quite different.", "r²SCAN can give a metal moments that are too large, or that the real one lacks, and can choose the wrong order."], "caution": "The crystal's structure or ground state is in some doubt; see the notes after the results.", "structure": {"cell": {"a": 4.276, "c": 10.286}, "sites": [["Np", "2a", 0, 0, 0], ["Au", "4d", 0, 0.5, 0.25], ["Si", "4e", 0, 0, 0.3877]], "relaxed_in": "r²SCAN", "starting_structure": "a measured one from the Crystallography Open Database", "slab": {"atoms": 20, "thickness_A": 10.3, "surface_cell": {"a": 4.28, "b": 8.54, "gamma": 90.0}}}, "values": {"surface_energy_J_per_m2": 1.16, "work_function_eV": 4.28, "tensile_surface_stress_averaged_over_directions_N_per_m": 0.2, "outer_atoms_move_out_from_slab_middle_A": {"Au": -0.45}, "moment_within_spheres_of_topmost_atoms_μB": {"Np": 3.75}, "their_moment_within_spheres_in_the_crystal_μB": {"Np": 3.84}}, "ground_state": {"method": "r²SCAN", "program": "dft", "energy_above_hull_meV_per_atom": 0, "magnetic_order": "antiferromagnetic"}, "notes_on_the_results": {"notes": ["The remaining notes are on the crystal's structure and ground state.", "In its magnetic order, a distortion shifts atoms by up to 0.02 Å, which is averaged out in the structure that is given."]}, "run_times": {"this_property": ["The learned potential PET-OMat, first guess at the structure, which DFT may not use (10 atoms): 10 s on 4 vCPUs (AMD EPYC).", "The learned potential PET-OMat, screening and relaxations of candidate slabs, 3 runs (at most 96 atoms): from 44 s (1 face) to 2.3 min (12 faces) on 16 vCPUs, summing to 4.0 min.", "r²SCAN relaxation in a fixed cell, with its SCF unconverged (20 atoms, 45 k-points, spin-polarised, cell with vacuum): 7.0 min on 16 vCPUs (AMD EPYC).", "r²SCAN relaxation in a fixed cell (20 atoms, 45 k-points, spin-polarised, cell with vacuum, 5 steps): 22 min on 32 vCPUs (AMD EPYC).", "r²SCAN relaxation in a fixed cell, 3 runs (spin-polarised, cell with vacuum): from 11 min (20 atoms, 45 k-points, 5 steps) to 31 min (40 atoms, 36 k-points, 7 steps) on 16 vCPUs, summing to 56 min.", "r²SCAN single point, 5 runs (spin-polarised): from 8.0 min (10 atoms, 1,521 k-points) to 18 min (20 atoms, 91 k-points, cell with vacuum) on 32 vCPUs, summing to 75 min.", "r²SCAN single point, 3 runs (spin-polarised): from 7.2 min (20 atoms, 91 k-points, cell with vacuum) to 20 min (20 atoms, 585 k-points) on 16 vCPUs (AMD EPYC), summing to 36 min.", "r²SCAN single point, with its SCF unconverged (10 atoms, 1,183 k-points, spin-polarised): 9.4 min on 16 vCPUs (Intel Xeon).", "Together these used 81 vCPU-hours.", "These runs were for 4 cuts of its faces together."]}}